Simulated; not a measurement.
{"formula": "ZrTi2Co2", "space_group": "Cmc2_1", "property": "relaxed structure and formation energy", "method": {"name": "r²SCAN", "program": "dft", "known_error": "On alloys and other crystals with few anions or none in our tests, it missed measured formation enthalpies by 0.05 eV per atom and volumes by 1.5% on average. Its competing phases and elements may have used any of our builds. Put on one zero, their energies agreed within 0.13 meV per atom in nine of ten, but about one magnetic run in fifty ended in another state."}, "notes": ["A learned potential took the relaxation's first steps, and DFT finished it. No distortion of lower symmetry was looked for, except any that an order of spins or orbitals brings, so the crystal may be unstable against one.", "The hull is built from a list of measured and predicted phases of these elements, in the same method. Most of those were relaxed by a learned potential and then loosely by DFT, which in a few left the potential's cell as it was.", "In our tests the cohesive energies of 22 transition metals missed by 0.4 eV per atom on average, and a compound carries its elements' errors in proportion.", "The states at the Fermi level are averaged over about 0.1 eV.", "A label such as Ti1 counts that element's sites, in the structure's order.", "The formation energy is relative to ω-Zr (lower in r²SCAN than its usual form), ω-Ti (lower in r²SCAN than its usual form) and ferromagnetic fcc Co (lower in r²SCAN than its usual form).", "Our list of phases has no other structure of this formula, so none was compared.", "r²SCAN puts the magnetic metals Cr, Fe and Co too low in energy beside many of their compounds, so one that has been made can seem unstable, most of all where that element is among its competing phases. In our tests, the formation energies of CoSb, Co₂P, Zr₂Co, HfCo₂, FeGe, FeSi and Cr₃Si lay about 0.1 to 0.2 eV per atom above measured ones, but those of Pt's alloys with Cr or Fe (CrPt₃, FePt, FePt₃ and Fe₃Pt) lay about as far below."], "values": {"formation_energy_eV_per_atom": -0.146, "energy_above_hull_meV_per_atom": 180, "cohesive_energy_eV_per_atom": 5.05, "band_gap_eV": 0.0, "states_at_fermi_level_per_eV_per_atom": 0.86, "unenhanced_sommerfeld_coefficient_mJ_per_K2_per_mol_of_atoms": 2.04, "density_g_per_cm3": 6.49, "volume_Å3_per_atom": 15.6, "magnetic_order": "none", "dimensions_of_bonding": 3, "is_polar": true, "nearest_neighbours_Å": {"Ti–Co": 2.32, "Zr–Co": 2.67}, "neighbours": {"Zr": "7 Co (4 at 2.67 to 2.82 and 3 at 3.19 to 3.24 Å), 7 Ti at 3.18 to 3.25 Å and 2 Zr at 3.26 Å", "Ti1": "5 Co (2 at 2.37, 2 at 2.41 and 1 at 2.54 Å), 5 Ti (2 at 2.91, 1 at 3.00 and 2 at 3.26 Å) and 3 Zr (1 at 3.24 and 2 at 3.25 Å)", "Ti2": "4 Co (1 at 2.32, 2 at 2.37 and 1 at 2.74 Å), 5 Ti (2 at 2.91, 1 at 3.00 and 2 at 3.26 Å) and 4 Zr (2 at 3.18 and 2 at 3.21 Å)", "Co1": "5 Ti (2 at 2.37, 2 at 2.41 and 1 at 2.54 Å), 1 Co at 2.69 Å and 3 Zr (2 at 2.82 and 1 at 3.24 Å)", "Co2": "4 Ti (1 at 2.32, 2 at 2.37 and 1 at 2.74 Å), 4 Zr (2 at 2.67 and 2 at 3.19 Å) and 1 Co at 2.69 Å"}, "lowest_mixture_of_other_formulas": [{"formula": "TiCo", "space_group": "Pm-3m", "share_of_atoms": 0.8, "formation_energy_eV_per_atom": -0.408, "structure_is_from": "the Materials Project"}, {"formula": "Zr", "share_of_atoms": 0.2}], "energy_above_that_mixture_meV_per_atom": 180}, "structure": {"cell": {"a": 3.258, "b": 11.886, "c": 8.056}, "sites": [["Zr", "4a", 0, 0.0929, 0], ["Ti", "4a", 0, 0.1856, 0.3784], ["Ti", "4a", 0, 0.3889, 0.1574], ["Co", "4a", 0, 0.2552, 0.6763], ["Co", "4a", 0, 0.4556, 0.8322]], "relaxed_in": "r²SCAN", "before_relaxation": {"source": "a calculated one from the Alexandria database", "space_group": "Cmc2_1", "cell": {"a": 3.316, "b": 11.881, "c": 8.031}, "sites": [["Zr", "4a", 0, 0.0936, 0], ["Ti", "4a", 0, 0.1868, 0.3813], ["Ti", "4a", 0, 0.3903, 0.1567], ["Co", "4a", 0, 0.2549, 0.6823], ["Co", "4a", 0, 0.4549, 0.8332]]}}, "notes_on_the_results": {"notes": ["No lower state came from starting with parallel or opposed spins."]}, "run_times": {"relaxation_and_ground_state": ["The learned potential PET-OMat, first guess at the structure, which DFT may not use (10 atoms): 6 s on 4 vCPUs (AMD EPYC).", "r²SCAN single point, 7 runs (10 atoms): from 18 s (288 k-points, light settings) to 94 s (288 k-points, spin-polarised, light settings) on 4 vCPUs (Intel Xeon), summing to 7.2 min.", "r²SCAN single point, 4 runs (spin-polarised, light settings): from 32 s (10 atoms, 288 k-points) to 1.7 min (20 atoms, 144 k-points) on 16 vCPUs (Intel Xeon), summing to 4.4 min.", "r²SCAN relaxation (10 atoms, 288 k-points, 6 steps): 40 s on 16 vCPUs (Intel Xeon).", "r²SCAN single point with band energies (10 atoms, 288 k-points, bands at 238 k-points): 31 s on 16 vCPUs (Intel Xeon).", "Together these used 2.0 vCPU-hours."]}}